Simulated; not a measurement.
{"formula": "AmOCl", "space_group": "P4/nmm", "property": "electronic permittivity and Born charges", "method": {"name": "HSE06 perturbation theory, with the ions held, on the structure from r²SCAN, in its magnetic order", "program": "our DFT code", "known_error": "In our tests of HSE06 on 15 magnetic insulators, beside four in which it gave no value or didn't finish, the electronic permittivity was typically 6% from the measured one, and no crystal's mean error was much over 10%, except in two compounds of Eu, whose values were 20 and 51% too high."}, "notes": ["HSE06, or a U, can also open a gap in a crystal that is really a metal, and an insulator's response then doesn't apply to it.", "The indices and the reflectance, at normal incidence, hold well below the gap and above the vibrations, and the polarisability is by Clausius and Mossotti's relation. A single permittivity is a mean over directions, and the single index and the reflectance follow from the mean electronic permittivity. The principal indices are listed lowest first, and the birefringence is their spread.", "Tensors have x along a and y in the plane of a and b, and a Born tensor is that of the atom at its site's listed position, with a row for each direction of the field.", "The structure's stability wasn't tested in HSE06.", "The remaining notes are on the crystal's structure and ground state.", "Nearly all the compounds of Am from which the hull is built are copies of like elements' compounds, so a missing competing phase is likelier than usual.", "A partly filled 5f shell has several states in r²SCAN, and a calculation can end in one that is up to 0.1 eV per atom above the lowest, with another gap and another ranking of the magnetic orders. In our tests against measurement, r²SCAN bound trivalent americium too weakly, by about 0.8 eV for each Am atom, and tetravalent by 0.4. So it can make americium divalent where it really isn't.", "The ground state's moments on americium are the spins alone, without the orbital moments that spin–orbit coupling brings. In trivalent americium, the usual kind, the orbital moment cancels the spin, so americium may really have no moment.", "r²SCAN can give a metal moments that are too large, or that the real one lacks, and can choose the wrong order."], "caution": "Some of these results are doubtful; see the notes after them.", "values": {"electronic_permittivity": 4.42, "refractive_index": 2.1, "principal_refractive_indices": [2.034, 2.136, 2.136], "birefringence": 0.102, "reflectance_below_the_gap": 0.126, "electronic_polarisability_Å3_per_formula_unit": 6.96, "electronic_permittivity_tensor": [[4.56, 0, 0], [0, 4.56, 0], [0, 0, 4.14]], "born_charges_e": [{"site": "Am", "mean": 4.14, "tensor": [[4.45, 0, 0], [0, 4.45, 0], [0, 0, 3.51]]}, {"site": "O", "mean": -2.67, "tensor": [[-2.98, 0, 0], [0, -2.98, 0], [0, 0, -2.05]]}, {"site": "Cl", "mean": -1.47, "tensor": [[-1.48, 0, 0], [0, -1.48, 0], [0, 0, -1.46]]}]}, "structure": {"origin_choice": 2, "cell": {"a": 3.973, "c": 6.937}, "sites": [["Am", "2c", 0.25, 0.25, 0.1755], ["O", "2a", 0.75, 0.25, 0], ["Cl", "2c", 0.25, 0.25, 0.6311]], "relaxed_in": "r²SCAN", "starting_structure": "a measured one from the Crystallography Open Database"}, "ground_state": {"method": "r²SCAN", "program": "our DFT code", "energy_above_hull_meV_per_atom": 0, "magnetic_order": "ferromagnetic", "kind_of_order_is_decided_in_this_method": false}, "notes_on_the_results": {"notes": ["The crystal has no gap in r²SCAN, and a separate run found one of 2.25 eV in HSE06. With americium this gap may depend on the code: in our one test, of its diiodide, VASP's was 0.4 eV narrower than our DFT code's. That gap is without spin–orbit coupling, which could narrow or close it.", "Where the gap without exact exchange is narrow or closed, as it is here, HSE06's electronic permittivity can be far off.", "The remaining notes are on the crystal's structure and ground state.", "The magnetic order is undecided, since the lowest states are too close to rank with confidence.", "r²SCAN puts the filled 5f levels of americium too high and the empty ones too low, which can close a gap, and then makes its magnetic order unreliable. Such salts are usually insulators, so the real crystal may well have a gap."]}, "run_times": {"this_property": ["Our DFT code, HSE06 single point (6 atoms, 64 k-points, spin-polarised): 50 s on 16 vCPUs (AMD EPYC).", "Our DFT code, HSE06 DFPT permittivity and Born charges with their ground state (6 atoms, 64 k-points, 64-point k-mesh for the field's response in a reduced basis, 288-point k-mesh for the sum of the electric susceptibility, 3×3×3 k-mesh for the exact exchange in that response, spin-polarised): 34 min on 16 vCPUs (AMD EPYC).", "Together these used 9.3 vCPU-hours."]}}